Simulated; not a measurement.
{"title": "Selective deposition: a molecule's loss from a full layer of hexyne [3-hexyne] on bare W(110), by H₂ [hydrogen]", "notation": "A star marks what is bound to the surface. Where an atom or a bond is called the face's, it may be the layer's.", "scope": "Only a few sorts of loss were searched, and “the by-product” is whatever leaves the layer. The co-reactant has to react within the layer. Any that splits elsewhere on the metal and diffuses in is left out. No other isomer of what leaves was searched.", "series": [{"series": "Selective deposition: a molecule's loss from a layer of hexyne [3-hexyne] on each surface, by H₂ [hydrogen]", "what_changes": "the surface"}, {"series": "Selective deposition: a molecule's loss from a layer of each inhibitor on bare W(110), by H₂ [hydrogen]", "what_changes": "the inhibitor"}, {"series": "Selective deposition: a molecule's loss from a layer of hexyne [3-hexyne] on bare W(110), by each co-reactant", "what_changes": "the co-reactant"}], "method": {"slab": "The slab was cut from the bulk crystal, with 4 atomic layers. The lowest 2 are held at the bulk's places. Its pattern was then repeated in a wider cell. It carries a layer of C₆H₉ from hexyne, held by C–W bonds (hexyne → C₆H₉* + ½ H₂), with 5 in the cell, or 3.4 per nm². Learned potentials proposed that packing, and it's full by our own criterion. For each sort of loss up to three molecules were tried, from the half that the potential finds better held (or the nearest pairs, for a disulfide), and the easiest is given. A weaker one may go sooner, and the last ones later. For this record DFT relaxed all but the 42 held atoms of the slab's 159 (W₈₄C₃₀H₄₅), in a periodic cell of 12.94 by 12.94 Å at 118° (1.48 nm²) that is 27.5 Å high.", "dft": "Plane-wave PAW DFT, with a cutoff of 510 eV (around which the plane waves fade out), a 2×2 mesh of k-points shifted from Γ by 0.5 and 0.5 of a step, Gaussian smearing of 0.2 eV and a dipole correction. Each gas is one molecule in a box, at the same cutoff. Structures were converged on r²SCAN+rVV10's own forces, to 0.03 eV/Å unless a doubt says otherwise, by our optimiser, in which a learned potential only chooses the next point. Each energy is then a single point with a search for lower electronic states, magnetic ones included. The values in optB88-vdW, rev-vdW-DF2 and RPBE are such single points on r²SCAN+rVV10's structures, and not those methods' own minima or saddles. RPBE has no dispersion term, so can put a state that dispersion binds, as it does a large adsorbed molecule, far too high.", "search_for_poses": "The bound state is the lowest unreacted one that the searches for reactions met, so only places near the reacting sites were tried.", "search_for_reactions": "The sorts of reaction were chosen by rule, from the molecule's groups and the face's sites. Each was searched with the potential PET-MAD (PET-MAD-S 1.6, learned from r²SCAN without spin), with D3(BJ) added, from many docked starts at a few sites of each kind, by climbing from half-made bonds and by driving them. DFT followed the likeliest paths of the likeliest sorts, going by their tops and by how firmly their products are held. A product is its own path's, and a lower one may lie at another site. A saddle has a negative curvature in DFT, and was followed down on both sides. No barrier was searched for between the gas, the bound state and a path's own start. A lower path, or another reaction altogether, may exist.", "warnings": "The optimiser's points go through the program's interface for dynamics, which can warn of a trajectory's energy whenever the search jumps to an unrelated structure. A real change of electronic state at a given structure shows against its single point, and is then listed as a doubt.", "states": "All of these are r²SCAN+rVV10's, unless a key names another method. An atom's number is its place in the cell, and a bonded neighbour is any atom within about 1.3 times the sum of the covalent radii, which at a saddle can be a mere contact. Energies count from the surface before the step, with any arriving gas far away. An imaginary wavenumber is from DFT's curvature along a direction that the optimiser's model gave, so its size is a lower limit. Where a molecule has no bound empty level, its LUMO is a state of its box. A d band's centre is taken from 10 eV below the Fermi level to 5 eV above. The dipole is the whole cell's, and is positive where its positive end is on top. Lists of vibrations hold the other atoms still, and so can give a smaller imaginary one. Positions are those of the molecule and the atoms that hold it, with the vacuum along +z."}, "known_errors": ["This method's transition states missed our check against measurements: r²SCAN+rVV10 put 18 of 19, mostly of small molecules on silicon and metals, lower against the gas than experiments do, and was off by 0.38 eV on average (76% of their mean size, or 3.7 decades in a rate at 250 °C), and rev-vdW-DF2 by 0.30 eV (59%). A second check judged r²SCAN+rVV10's mean errors by pass marks that we fixed beforehand. Its measurements are mostly of small molecules, and its desorptions mostly of weakly bound ones, near 200 K. The 55 free-energy barriers to desorption from metals were 22% off, mostly too high, which passes, but is no better than guessing one value for all (rev-vdW-DF2 was 30% off, mostly too low, and misses). Without Au and Ag r²SCAN+rVV10's error is 32%, which would miss. The 31 on bare oxides and graphite were 18% off, which passes (rev-vdW-DF2 was 29% off, and misses). The 20 prefactors of desorption were 1.5 decades off, mostly too high, which only just passes, but is no better than guessing one value for all. The 16 free-energy barriers to a first reaction on metals were 26% off, mostly too low, which misses (rev-vdW-DF2 was 26% off, mostly too low, and misses). The 14 free-energy barriers to a layer's decomposition on metals were 51% off, mostly too high, which misses, and is no better than guessing one value for all (rev-vdW-DF2 was 50% off, and misses). The worst was four times too high, in a perfect layer that left its fragments no free site, and 3 more layers gave no value. The 10 chances that a precursor reacts at a collision were 4.2 decades off, too high in 8, which misses, and is no better than guessing one value for all (rev-vdW-DF2 was 4.0 decades off, too high in 8, and misses). About half of those references are our estimates from the dose that saturates a face, whereas the calculation is for its best site. The 12 chances that H₂ or CH₄ reacts at a collision with a metal were 1.6 decades off, too high in 12, which passes (rev-vdW-DF2 was 1.0 decades off, too high in 10, and passes). The 43 full layers' densities were 27% off, which misses. On metals the outcome was right for 42 of 43 molecules that react on heating, and 18 of 27 that leave whole, which misses. Another 5 of its slowest cases hadn't ended. No rate was checked for a precursor of Mo, Ru or Hf, on a native oxide, or for any precursor on a layer.", "Outside the rates, energies are electronic ones, extrapolated to no smearing, with no zero-point, thermal or entropy terms and no spin–orbit coupling. They hold for this slab and coverage, and the slab's size wasn't varied for this case.", "The layer is one small, perfect patch, and its neighbours' rearranging adds noise to every energy. A molecule beside a gap, a step or an earlier loss may go much sooner. One that has made further bonds to the face or to its neighbours, which this layer leaves out, may go much later.", "These are calculated steps on ideal slabs, and no forecast of whether or where a film grows, even where the methods agree. A rule that we built on such steps called 22 of 50 published cases of selective deposition rightly (44%), where always saying “no selectivity” gets 25."], "doubts": ["Some of these results are doubtful; see the notes after them."], "binding": {"value": {"quantity": "adsorption energy, which is negative where it binds. With its sign turned it's the barrier to desorption, if none lies in the way of adsorption", "eV": {"r²SCAN+rVV10": -0.45, "optB88-vdW": -0.24, "rev-vdW-DF2": -0.32, "RPBE": 0.02}, "agreement": "The slab's 3 methods with dispersion agree on the sign, and span 0.21 eV, or 47% of r²SCAN+rVV10's value."}, "held_by": "2 bonds between its H and the face's W", "shortest_distances_Å": {"its H to the face's W": 1.84}, "its_most_stretched_bond": "H–H, by 19%", "states": {"the surface alone": {"bonded_neighbours_Å": {"W84": "10 W at 2.65 to 3.18"}, "bader_charges_e": {"W84": 0.0}, "work_function_eV": 3.53, "d_band_centres_from_the_fermi_level_eV": {"W84": -0.26}, "dipole_e_Å": 1.24}, "the free molecule": {"bonded_neighbours_Å": {"H160": "H161 0.74", "H161": "H160 0.74"}, "bader_charges_e": {"H160": 0.0, "H161": 0.0}, "homo_lumo_gap_eV": {"r²SCAN+rVV10": 10.91}}, "the bound molecule": {"bonded_neighbours_Å": {"W84": "H161 1.84, H160 1.84, 10 W at 2.68 to 3.17", "H160": "H161 0.88, W84 1.84", "H161": "H160 0.88, W84 1.84"}, "bader_charges_e": {"W84": 0.13, "H160": -0.06, "H161": -0.09, "sum over the atoms from the gas": -0.15}, "work_function_eV": 3.5, "dipole_e_Å": 1.26}}, "vibrations": {"method": "r²SCAN+rVV10, harmonic, with imaginary wavenumbers written as negative", "moving_atoms": "H2", "zero_point_energy_less_the_reactants_eV": 0.12, "wavenumbers_per_cm": [2505, 1805, 1061, 405, 323, 227]}, "positions_Å": "W84 2.50 1.10 12.62; H160 2.69 1.67 14.36; H161 2.21 0.93 14.43"}, "reactions": [{"sort": "the group's replacement by the co-reactant", "equation": "C₆H₉* + H₂ → hexyne + H*", "reacting_bonds": {"where_the_path's_search_began": "at a W atom bonded to ten W, for the second molecule that was tried", "bonds_to_form": ["H161–C116"], "bonds_to_break": ["H160–H161"], "pairs_that_the_search_drew_together": ["H160–W84"], "bonds_free_to_break_or_stay": ["C116–W80", "C117–W75", "C117–W79", "C117–W80", "C118–W70", "C118–W75", "C118–W79"]}, "outcome": "Two saddles were found on the path.", "doubts": ["Some of these results are doubtful; see the notes after them."], "values": [{"quantity": "barrier, from the bound molecule to the highest saddle", "eV": {"optB88-vdW": 0.71, "rev-vdW-DF2": 0.81, "RPBE": 0.84}}, {"quantity": "energy of the highest saddle, from the reactants apart", "eV": {"optB88-vdW": 0.47, "rev-vdW-DF2": 0.49, "RPBE": 0.86}}, {"quantity": "reaction energy with all the products on the surface, from the reactants apart", "eV": {"optB88-vdW": -1.06, "rev-vdW-DF2": -1.12, "RPBE": -0.82}}, {"quantity": "reaction energy with the by-product in the gas, from the reactants apart", "eV": {"r²SCAN+rVV10": 2.86, "optB88-vdW": 2.58, "rev-vdW-DF2": 2.62, "RPBE": 0.37}, "agreement": "The slab's 3 methods with dispersion agree on the sign, and span 0.28 eV, or 10% of r²SCAN+rVV10's value. RPBE, without dispersion, has the same sign as r²SCAN+rVV10."}, {"quantity": "desorption energy of the by-product, which includes the surface's relaxation afterwards, with no barrier searched for", "eV": {"r²SCAN+rVV10": 4.16, "optB88-vdW": 3.64, "rev-vdW-DF2": 3.74, "RPBE": 1.2}, "agreement": "The slab's 3 methods with dispersion agree on the sign, and span 0.52 eV, or 12% of r²SCAN+rVV10's value. RPBE, without dispersion, has the same sign as r²SCAN+rVV10."}], "notes": ["Where two minima follow each other on the path, the saddle between them wasn't located. They can differ in conformation or in bonding."], "states": [{"state": "the path's start", "is": "a minimum", "energy_eV": -0.04, "lengths_Å": {"H161–C116": 4.66, "H160–H161": 0.74, "H160–W84": 6.52, "C116–W80": 2.26, "C117–W75": 2.26, "C117–W79": 2.27, "C117–W80": 2.13, "C118–W70": 2.2, "C118–W75": 2.37, "C118–W79": 2.28}}, {"state": "saddle 1", "is": "a saddle", "lengths_Å": {"H161–C116": 2.56, "H160–H161": 0.74, "H160–W84": 3.83, "C116–W80": 2.31, "C117–W75": 2.19, "C117–W79": 2.31, "C117–W80": 2.14, "C118–W70": 2.18, "C118–W75": 2.37, "C118–W79": 2.27}, "angles_deg": {"H160–H161–C116": 120, "W80–C116–H161": 95}, "imaginary_wavenumber_per_cm": 150, "bonded_neighbours_Å": {"W70": "C118 2.18, 10 W at 2.68 to 3.22", "W75": "C132 2.19, C117 2.19, C133 2.35, C118 2.37, 10 W at 2.75 to 3.18", "W79": "C118 2.27, C117 2.31, 10 W at 2.65 to 3.19", "W80": "C117 2.14, C116 2.31, 10 W at 2.67 to 3.26", "W84": "10 W at 2.65 to 3.18", "C116": "H124 1.09, C117 1.44, C115 1.52, W80 2.31", "C117": "C118 1.42, C116 1.44, W80 2.14, W75 2.19, W79 2.31", "C118": "C117 1.42, C119 1.52, W70 2.18, W79 2.27, W75 2.37", "H160": "H161 0.74", "H161": "H160 0.74"}, "bader_charges_e": {"W70": 0.29, "W75": 0.72, "W79": 0.29, "W80": 0.42, "W84": 0.0, "C116": -0.17, "C117": -0.71, "C118": -0.62, "H160": -0.03, "H161": 0.01}, "work_function_eV": 3.52, "dipole_e_Å": 1.25}, {"state": "intermediate 1", "is": "a minimum", "energy_eV": -1.14, "lengths_Å": {"H161–C116": 2.18, "H160–H161": 2.57, "H160–W84": 1.86, "C116–W80": 2.31, "C117–W75": 2.22, "C117–W79": 2.3, "C117–W80": 2.16, "C118–W70": 2.17, "C118–W75": 2.38, "C118–W79": 2.29}, "other_bonds_since_the_reactants": "W64–H160, W68–H160, W80–H161 and W84–H161 formed"}, {"state": "intermediate 2", "is": "a minimum", "energy_eV": -1.36, "lengths_Å": {"H161–C116": 2.47, "H160–H161": 3.01, "H160–W84": 1.87, "C116–W80": 2.28, "C117–W75": 2.23, "C117–W79": 2.32, "C117–W80": 2.15, "C118–W70": 2.19, "C118–W75": 2.37, "C118–W79": 2.27}, "bonded_neighbours_Å": {"W70": "C118 2.19, 10 W at 2.68 to 3.22", "W75": "C132 2.19, C117 2.23, C118 2.37, C133 2.37, 10 W at 2.75 to 3.17", "W79": "C118 2.27, C117 2.32, 10 W at 2.65 to 3.20", "W80": "H161 2.11, C117 2.15, C116 2.28, 10 W at 2.69 to 3.22", "W84": "H161 1.87, H160 1.87, 10 W at 2.64 to 3.19", "C116": "H124 1.08, C117 1.44, C115 1.50, W80 2.28", "C117": "C118 1.42, C116 1.44, W80 2.15, W75 2.23, W79 2.32", "C118": "C117 1.42, C119 1.52, W70 2.19, W79 2.27, W75 2.37", "H160": "W84 1.87, W64 1.95, W68 2.05", "H161": "W84 1.87, W83 1.94, W80 2.11"}, "bader_charges_e": {"W70": 0.28, "W79": 0.3, "W80": 0.52, "W84": 0.31, "C116": -0.16, "C117": -0.71, "C118": -0.61, "H160": -0.46}, "work_function_eV": 3.5, "dipole_e_Å": 1.26, "other_bonds_since_the_reactants": "W64–H160, W68–H160, W80–H161, W83–H161 and W84–H161 formed"}, {"state": "saddle 2", "is": "a saddle", "energy_eV": -0.86, "lengths_Å": {"H161–C116": 1.59, "H160–H161": 3.02, "H160–W84": 1.87, "C116–W80": 2.38, "C117–W75": 2.24, "C117–W79": 2.3, "C117–W80": 2.13, "C118–W70": 2.2, "C118–W75": 2.39, "C118–W79": 2.27}, "angles_deg": {"H160–H161–C116": 158, "W80–C116–H161": 49}, "imaginary_wavenumber_per_cm": 977, "bonded_neighbours_Å": {"W70": "C118 2.20, 10 W at 2.69 to 3.22", "W75": "C132 2.20, C117 2.24, C133 2.36, C118 2.39, 10 W at 2.73 to 3.18", "W79": "C118 2.27, C117 2.30, 10 W at 2.66 to 3.19", "W80": "H161 1.81, C117 2.13, C116 2.38, 10 W at 2.66 to 3.25", "W84": "H160 1.87, 10 W at 2.65 to 3.20", "C116": "H124 1.09, C117 1.45, C115 1.50, W80 2.38", "C117": "C118 1.43, C116 1.45, W80 2.13, W75 2.24, W79 2.30", "C118": "C117 1.43, C119 1.52, W70 2.20, W79 2.27, W75 2.39", "H160": "W84 1.87, W64 1.96, W68 2.03", "H161": "W80 1.81"}, "bader_charges_e": {"W70": 0.28, "W75": 0.69, "W79": 0.28, "W80": 0.42, "W84": 0.21, "C116": -0.08, "C117": -0.71, "C118": -0.6, "H160": -0.47, "H161": -0.19}, "work_function_eV": 3.4, "dipole_e_Å": 1.35, "other_bonds_since_the_reactants": "W64–H160 and W68–H160 formed"}, {"state": "the path's end", "is": "a minimum", "lengths_Å": {"H161–C116": 1.13, "H160–H161": 3.69, "H160–W84": 1.88, "C116–W80": 2.66, "C117–W75": 2.28, "C117–W79": 2.27, "C117–W80": 2.15, "C118–W70": 2.21, "C118–W75": 2.36, "C118–W79": 2.28}, "bonded_neighbours_Å": {"W70": "C118 2.21, 10 W at 2.68 to 3.21", "W75": "C132 2.19, C117 2.28, C118 2.36, C133 2.36, 10 W at 2.74 to 3.19", "W79": "C117 2.27, C118 2.28, 10 W at 2.66 to 3.20", "W80": "C117 2.15, C116 2.66, 10 W at 2.67 to 3.24", "W84": "H160 1.88, 10 W at 2.63 to 3.18", "C116": "H124 1.09, H161 1.13, C117 1.51, C115 1.52, W80 2.66", "C117": "C118 1.42, C116 1.51, W80 2.15, W79 2.27, W75 2.28", "C118": "C117 1.42, C119 1.52, W70 2.21, W79 2.28, W75 2.36", "H160": "W84 1.88, W64 1.96, W68 2.01", "H161": "C116 1.13"}, "bader_charges_e": {"W70": 0.28, "W75": 0.69, "W79": 0.29, "W80": 0.29, "W84": 0.13, "C116": 0.03, "C117": -0.71, "C118": -0.62, "H160": -0.47, "H161": -0.05}, "work_function_eV": 3.37, "dipole_e_Å": 1.37, "other_bonds_since_the_reactants": "W64–H160 and W68–H160 formed"}, {"state": "the surface after the step", "is": "a minimum", "lengths_Å": {"H160–W84": 1.88}, "bonded_neighbours_Å": {"W70": "10 W at 2.65 to 3.19", "W75": "C132 2.20, C133 2.36, 10 W at 2.71 to 3.21", "W79": "10 W at 2.64 to 3.24", "W80": "10 W at 2.65 to 3.24", "W84": "H160 1.88, 10 W at 2.65 to 3.15", "H160": "W84 1.88, W64 1.96, W68 2.00"}, "bader_charges_e": {"W70": -0.04, "W75": 0.31, "W79": -0.07, "W80": -0.06, "W84": 0.13, "H160": -0.47}, "work_function_eV": 3.63, "dipole_e_Å": 1.16, "other_bonds_since_the_reactants": "W64–H160 and W68–H160 formed"}, {"state": "the leaving gas", "is": "a molecule of C₆H₁₀", "lengths_Å": {"H161–C116": 1.09}, "bonded_neighbours_Å": {"C116": "H161 1.09, H124 1.09, C117 1.45, C115 1.53", "C117": "C118 1.21, C116 1.45", "C118": "C117 1.21, C119 1.45", "H161": "C116 1.09"}, "bader_charges_e": {"C116": 0.15, "C117": -0.21, "C118": -0.21, "H161": 0.01}, "homo_lumo_gap_eV": {"r²SCAN+rVV10": 5.91}}], "vibrations_at_its_top": {"method": "r²SCAN+rVV10, harmonic, with imaginary wavenumbers written as negative", "moving_atoms": "C6H11", "zero_point_energy_less_the_reactants_eV": 0.12, "wavenumbers_per_cm": [4387, 3158, 3118, 3113, 3092, 3072, 3068, 3038, 3032, 3008, 1495, 1487, 1478, 1459, 1455, 1405, 1382, 1376, 1330, 1276, 1267, 1124, 1091, 1079, 1059, 1050, 994, 932, 832, 805, 789, 743, 575, 540, 504, 466, 396, 379, 366, 318, 304, 291, 270, 230, 223, 210, 181, 160, 138, 123, -172]}, "positions_Å": {"saddle 1": "W70 4.65 7.65 12.67; W75 4.46 10.39 12.76; W79 7.12 8.73 12.61; W80 7.03 11.49 12.72; W84 9.48 12.57 12.63; C115 7.98 10.39 15.81; C116 6.90 11.05 14.98; C117 6.15 10.16 14.14; C118 5.54 8.88 14.23; C119 5.38 8.21 15.59; C120 5.08 9.10 16.79; H121 8.97 10.46 15.36; H122 7.77 9.32 15.92; H123 8.05 10.82 16.81; H124 6.34 11.83 15.49; H125 4.61 7.44 15.50; H126 6.30 7.66 15.77; H127 4.68 8.51 17.61; H128 4.36 9.87 16.54; H129 5.98 9.60 17.15; H160 8.76 12.95 16.38; H161 8.57 12.88 15.66", "the surface after the step": "W64 9.27 15.32 12.68; W68 11.96 13.65 12.77; W70 4.65 7.66 12.62; W75 4.50 10.38 12.67; W79 7.09 8.75 12.60; W80 7.00 11.48 12.61; W84 9.43 12.54 12.61; H160 10.19 13.90 13.66"}, "notes_on_the_results": {"doubts": ["The path's start lies 0.41 eV above the adsorbed complex. No path up to it was converged, so a higher saddle may lie there.", "One of the potential's lowest adsorbed complexes reacted as DFT relaxed it, by this step or another, so there may be a way with no barrier.", "At saddle 1 none of the step's own bonds is clearly forming or breaking: each is either well beyond a bond's length or little changed by the unstable mode, in which H160 moves most. So it's either a very loose saddle or that of another motion on the way, such as a group's turning. Values that rest on it are this path's, and a better path may lie lower."]}}], "rates": {"about": "Rates are by transition-state theory, from each named method's energies on r²SCAN+rVV10's structures, with a value for each temperature. The spread is the range of the methods' logarithms. rev-vdW-DF2 and optB88-vdW are close kin, so their agreement shows little. Gases are ideal, with their translation, rigid rotation, symmetry number and spin. Calculated vibrations are r²SCAN+rVV10's harmonic ones, of the whole molecule and of the surface's light atoms that it engages. A small imaginary one counts as real, and any under 50 cm⁻¹ is raised to that. Every site is taken to cover 0.2 nm², to match the calculated one, to ignore its neighbours and to trap each molecule that strikes it while it's empty. Desorption follows from that by detailed balance. “At once” marks a constant over kT/h, about 10¹³ s⁻¹, where this theory fails and no spread is given. A reaction's rate is how fast an unreacted site is converted for good, if that were its only reaction. A layer's group that leaves as a molecule counts as lost only once it's in the gas. The rate includes the wait for a molecule, so it can't exceed the collisions, and methods that all reach that limit may still differ on the barrier. Tunnelling, other conformers and a weakly bound molecule's free gliding are left out, so the spread isn't the whole error. These are single steps on an ideal face, and not rates of growth.", "celsius": [150, 250, 350, 450], "gas_pressure_Pa": 10, "log10_collisions_with_a_site_per_second": [5.3, 5.2, 5.2, 5.1], "the_whole_molecule": {"vibrations": "calculated", "entropy_of_adsorption_J_per_mol_K_at_250_C_and_1_bar": -115, "desorption": {"log10_prefactor_per_second_at_250_C": 15.0, "arrhenius_activation_energy_eV_at_250_C": {"r²SCAN+rVV10": 0.37, "rev-vdW-DF2": 0.24}, "log10_rate_constant_per_second": {"r²SCAN+rVV10": [10.5, 11.4, 12.0, 12.4], "rev-vdW-DF2": [12.1, 12.6, 13.0, "at once"], "optB88-vdW": ["at once", "at once", "at once", "at once"]}}, "log10_share_of_sites_taken_if_it_did_not_react": {"r²SCAN+rVV10": [-5.3, -6.2, -6.8, -7.2], "rev-vdW-DF2": [-6.8, -7.4, -7.8, -8.1], "optB88-vdW": [-7.8, -8.2, -8.5, -8.7], "spread": [2.5, 2.0, 1.7, 1.5]}}, "reactions": [{"equation": "C₆H₉* + H₂ → hexyne + H*", "note": "Its path passes through a minimum at -1.36 eV in r²SCAN+rVV10, and its rate includes the wait there, with another state's vibrations standing in for that minimum's.", "vibrations": "calculated", "over_its_transition_state_from_the_bound_molecule": {"log10_prefactor_per_second_at_250_C": 13.1, "arrhenius_activation_energy_eV_at_250_C": {"r²SCAN+rVV10": 0.94, "rev-vdW-DF2": 0.85, "optB88-vdW": 0.75}, "log10_rate_constant_per_second": {"rev-vdW-DF2": [3.0, 4.9, 6.3, 7.2], "optB88-vdW": [4.2, 5.9, 7.1, 7.9]}}, "log10_reverse_rate_constant_per_second": {"rev-vdW-DF2": [-4.2, -0.6, 1.8, 3.6], "optB88-vdW": [-3.2, 0.2, 2.5]}, "desorption_of_its_by_product": {"log10_prefactor_per_second_at_250_C": 20.6, "arrhenius_activation_energy_eV_at_250_C": {"rev-vdW-DF2": 3.69, "optB88-vdW": 3.59}, "log10_rate_constant_per_second": {"r²SCAN+rVV10": [-28.3, -18.9, -12.6, -8.0], "rev-vdW-DF2": [-23.3, -14.9, -9.2, -5.1], "optB88-vdW": [-22.1, -13.9, -8.4, -4.4], "spread": [6.2, 5.0, 4.2, 3.6]}}, "log10_chance_that_a_colliding_molecule_reacts_before_it_leaves": {"r²SCAN+rVV10": [-31.1, -24.3, -19.7, -16.4], "rev-vdW-DF2": [-28.2, -22.0, -17.8, -14.7], "optB88-vdW": [-27.7, -21.6, -17.4, -14.5], "spread": [3.4, 2.3]}, "log10_rate_per_site_per_second": {"rev-vdW-DF2": [-26.2, -17.4, -12.6, -9.6], "optB88-vdW": [-24.6, -16.5, -12.3, -9.3]}}]}, "notes_on_the_results": {"doubts": ["The layer is crowded, in that its weakest molecule gains 1.1 eV less than a lone one in r²SCAN+rVV10. Any one molecule's loss can relieve that, so a fast loss may only thin the layer."]}, "run_times": ["r²SCAN+rVV10 relaxation, with the learned potential PET-MAD choosing the steps, 5 runs (145 to 161 atoms): 182 to 880 s each on 16 vCPUs (AMD EPYC, Intel Xeon).", "r²SCAN+rVV10 single point, with a search for lower electronic states, 11 runs (145 to 161 atoms): 989 to 1,587 s each on 16 vCPUs (AMD EPYC).", "r²SCAN+rVV10 relaxation of a molecule in the DFT code, with the learned potential PET-MAD choosing the steps, 2 runs (2 to 16 atoms): 15 to 37 s each on 8 vCPUs (AMD EPYC).", "r²SCAN+rVV10 single point of a molecule in the DFT code, with a search for lower electronic states, 2 runs (2 to 16 atoms): 15 to 40 s each on 8 vCPUs (AMD EPYC).", "search for the step's paths with the learned potential PET-MAD and D3(BJ) (161 atoms): 3,726 s on 32 vCPUs (Intel Xeon).", "r²SCAN+rVV10 search for saddles and their ends in the DFT code, with the learned potential PET-MAD choosing the steps (161 atoms): 4,602 s on 16 vCPUs (AMD EPYC).", "anneals by molecular dynamics, and relaxations with a learned potential, and not DFT (145 atoms): 72 s on one shared H100.", "rev-vdW-DF2 single point of a molecule in the DFT code, with a search for lower electronic states, 2 runs (2 to 16 atoms): 9 to 29 s each on 8 vCPUs (AMD EPYC).", "optB88-vdW single point of a molecule in the DFT code, with a search for lower electronic states, 2 runs (2 to 16 atoms): 10 to 30 s each on 8 vCPUs (AMD EPYC).", "RPBE single point of a molecule in the DFT code, with a search for lower electronic states, 2 runs (2 to 16 atoms): 5 to 16 s each on 8 vCPUs (AMD EPYC).", "rev-vdW-DF2 single point, with a search for lower electronic states (159 atoms): 555 s on 16 vCPUs (AMD EPYC).", "optB88-vdW single point, with a search for lower electronic states (159 atoms): 565 s on 16 vCPUs (Intel Xeon).", "RPBE single point, with a search for lower electronic states (159 atoms): 666 s on 16 vCPUs (AMD EPYC).", "rev-vdW-DF2 single points on 6 structures in the DFT code, with a search for lower electronic states (161 atoms): 3,413 s on 16 vCPUs (Intel Xeon).", "optB88-vdW single points on 6 structures in the DFT code, with a search for lower electronic states (161 atoms): 3,879 s on 16 vCPUs (AMD EPYC).", "RPBE single points on 6 structures in the DFT code, with a search for lower electronic states (161 atoms): 3,428 s on 16 vCPUs (AMD EPYC).", "r²SCAN+rVV10 force constants by finite differences in the DFT code, 8 runs (145 to 161 atoms): 337 to 3,266 s each on 16 vCPUs (AMD EPYC, Intel Xeon).", "r²SCAN+rVV10 force constants by finite differences in the DFT code, 2 runs (2 to 16 atoms): 29 to 641 s each on 8 vCPUs (AMD EPYC)."]}